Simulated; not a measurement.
{"formula": "Zn3SeS2", "space_group": "Cc", "property": "orbital make-up of the electronic states", "method": {"name": "r²SCAN, with Löwdin's projections of the states", "program": "our DFT code", "known_error": "In our tests on 61 crystals, our DFT code and VASP agreed within 0.05 eV on a centre and 1 point on a share nine times in ten, but another choice of orbitals often changes a share by 10 to 60% of itself, and typically moves a centre by 0.1 eV, or by 0.3 for an early metal's d and 0.7 for a metal's p."}, "notes": ["Our DFT code projects the states on free atoms' orbitals, made orthogonal by Löwdin's method, and our own script averages over energy, so counts and shares are approximate.", "A shell's centre is the mean energy of the middle 80% of its filled states, over all its element's atoms, and its marks are the means around their 10% and 90% points. Its count includes its share of the bonds, so a formally empty shell has one too.", "In our tests against measurement (in arXiv:1505.05245 and arXiv:2007.11150), r²SCAN put the d states of Zn and Cd 1.6 to 3.2 eV too high.", "Energies are from the valence-band top, and states are counted down to −17 eV. A shell may have gaps between its marks, so its centre is a mean and needn't be a level. Weight in a distant band can pull a mark far out, and the centre too.", "The shares of the highest filled and the lowest empty state are means over any states that are degenerate with them. Those within 0.3 eV can differ, since a flatter band nearby can outweigh that state.", "These states are calculated without spin–orbit coupling, which would split Se 4p.", "The remaining notes are on the crystal's structure and ground state.", "The gap in r²SCAN is typically 20 to 30% too narrow, by our tests."], "caution": "Some of these results are doubtful; see the notes after them.", "structure": {"cell": {"a": 6.712, "b": 11.63, "c": 6.71, "beta": 109.46}, "sites": [["Zn", "4a", 0, 0.0828, 0], ["Zn", "4a", 0.0152, 0.2437, 0.5009], ["Zn", "4a", 0.0183, 0.4102, 0.0132], ["Se", "4a", 0.386, 0.0848, 0.1288], ["S", "4a", 0.3857, 0.2524, 0.6301], ["S", "4a", 0.3865, 0.417, 0.1297]], "relaxed_in": "r²SCAN", "starting_structure": "a calculated one from the Alexandria database"}, "values": {"filled_shells": {"Zn 3d": {"electrons_per_atom": 10.0, "centre_eV": -6.26, "lower_mark_eV": -6.6, "upper_mark_eV": -5.5}, "Se 4p": {"electrons_per_atom": 5.2, "centre_eV": -2.25, "lower_mark_eV": -5.4, "upper_mark_eV": -0.7}, "S 3p": {"electrons_per_atom": 5.2, "centre_eV": -2.79, "lower_mark_eV": -5.9, "upper_mark_eV": -0.9}}, "shares_within_0.3_eV_of_the_valence_band_top_percent": {"S 3p": 50, "Se 4p": 39, "Zn 3d": 8, "the rest": 3}, "shares_within_0.3_eV_of_the_conduction_band_bottom_percent": {"S 3p": 4, "Se 4p": 2, "the rest": 94}, "shares_of_the_highest_filled_state_percent": {"S 3p": 48, "Se 4p": 42, "Zn 3d": 9, "the rest": 2}, "shares_of_the_lowest_empty_state_percent": {"the rest": 100}}, "ground_state": {"method": "r²SCAN", "program": "our DFT code", "energy_above_hull_meV_per_atom": 6, "magnetic_order": "none"}, "notes_on_the_results": {"notes": ["The rest of the states lies in shells that aren't named, such as most elements' outer s, or in no orbital, as between the atoms. At the conduction-band bottom it is so large that the named shells are a poor description. Most metals' empty p shells aren't projected on, so their neighbours' counts and shares take in part of that weight."]}, "run_times": {"this_property": ["Our DFT code, r²SCAN single point with density of states (12 atoms, 100 k-points, 900-point k-mesh for the density of states): 40 s on 16 vCPUs (AMD EPYC)."]}}